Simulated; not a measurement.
{"formula": "RuTeSe", "space_group": "Fdd2", "property": "band gap", "method": {"name": "HSE06, without phonons or spin–orbit coupling, but for the values that name the coupling", "program": "dft", "known_error": "In our tests on 13 compounds of Ru, Rh or Os without moments, to which it gave under 2.3 eV, HSE06's gap was always wider than the measured one, by 0.35 eV on average."}, "notes": ["HSE06's band edges were sought on its k-mesh, at points where the ground state's bands lie at or near their edges, and where its own levels pointed to a narrower gap. So a place that symmetry doesn't fix is usually taken from those bands, and is only rough.", "The change that spin–orbit coupling makes to the gap is from HSE06 made self-consistent with it.", "Coordinates of k are in the reciprocal axes of the conventional cell."], "caution": "The crystal's structure or ground state is in some doubt; see the notes after the results.", "values": {"band_gap_eV": 1.01, "gap_type": "indirect", "valence_top_at": "near k = (0.77, 0, 0)", "conduction_bottom_at": "near k = (0, 0.52, 0)", "least_direct_gap_eV": 1.16, "least_direct_gap_at": "near k = (0.77, 0, 0)", "band_gap_with_spin_orbit_eV": 0.96, "least_direct_gap_with_spin_orbit_eV": 1.09}, "structure": {"cell": {"a": 10.287, "b": 12.464, "c": 7.81}, "sites": [["Ru", "16b", 0.0048, 0.2425, 0], ["Te", "16b", 0.1071, 0.0702, 0.5005], ["Se", "16b", 0.1095, 0.0616, 0.999]], "relaxed_in": "r²SCAN", "starting_structure": "a calculated one from the Alexandria database"}, "ground_state": {"method": "r²SCAN", "program": "dft", "energy_above_hull_meV_per_atom": 72, "band_gap_eV": 0.58, "band_gap_with_spin_orbit_eV": 0.52, "magnetic_order": "none"}, "notes_on_the_results": {"notes": ["The remaining notes are on the crystal's structure and ground state.", "Another structure of this formula, one from the Materials Project in space group P2_13, lies 56 meV per atom below the crystal."]}, "run_times": {"this_property": ["HSE06 single point with band energies, 2 runs (12 atoms): 26 s (3×3×3 k-mesh, bands at 3 k-points) and 44 s (75 k-points, bands at 8 k-points) on 16 vCPUs (AMD EPYC).", "HSE06 single point (12 atoms, 75 k-points): 32 s on 16 vCPUs (AMD EPYC).", "HSE06+SOC single point with band energies (12 atoms, 3×3×3 k-mesh, bands at 3 k-points): 5.0 min on 32 vCPUs (Intel Xeon).", "Together these used 3.1 vCPU-hours."]}}